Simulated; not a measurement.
{"formula": "ScVIr2Sb2", "space_group": "Pmn2_1", "property": "band gap", "method": {"name": "HSE06, without phonons or spin–orbit coupling, but for the values that name the coupling", "program": "dft", "known_error": "In our tests on nine compounds of Pd, Pt or Ir without moments, none an oxide, fluoride or chloride, HSE06 missed the measured gap by 0.3 eV on average, either way."}, "notes": ["In our tests on eight semiconductors of Ru or Ir, HSE06's gaps were 0.3 eV wider than measured on average, and r²SCAN's were the nearer in six.", "HSE06's band edges were sought on its k-mesh, at points where the ground state's bands lie at or near their edges, and where its own levels pointed to a narrower gap. So a place that symmetry doesn't fix is usually taken from those bands, and is only rough.", "The change that spin–orbit coupling makes to the gap is from HSE06 made self-consistent with it.", "Coordinates of k are in the reciprocal axes of the conventional cell."], "values": {"band_gap_eV": 0.93, "gap_type": "indirect", "valence_top_at": "Γ", "conduction_bottom_at": "near k = (0.45, 0, 0)", "least_direct_gap_eV": 1.39, "least_direct_gap_at": "Γ", "band_gap_with_spin_orbit_eV": 0.84, "least_direct_gap_with_spin_orbit_eV": 1.35}, "structure": {"cell": {"a": 4.385, "b": 8.698, "c": 6.157}, "sites": [["Sc", "2a", 0, 0.1258, 0], ["V", "2a", 0, 0.6212, 0.0227], ["Ir", "2a", 0, 0.3887, 0.2795], ["Ir", "2a", 0, 0.8547, 0.2392], ["Sb", "2a", 0, 0.1217, 0.4952], ["Sb", "2a", 0, 0.6285, 0.531]], "relaxed_in": "r²SCAN", "starting_structure": "a calculated one from the Open Quantum Materials Database"}, "ground_state": {"method": "r²SCAN", "program": "dft", "energy_above_hull_meV_per_atom": 0, "band_gap_eV": 0.36, "band_gap_with_spin_orbit_eV": 0.31, "magnetic_order": "none"}, "run_times": {"this_property": ["HSE06 single point with band energies, 2 runs (12 atoms): 14 s (16 k-points, bands at 1 k-point) and 45 s (90 k-points, bands at 9 k-points) on 16 vCPUs (AMD EPYC).", "HSE06+SOC single point with band energies (12 atoms, 16 k-points, bands at 1 k-point): 2.2 min on 16 vCPUs (AMD EPYC).", "Together these used 50 vCPU-minutes."]}}